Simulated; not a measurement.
{"step": "cyclo[C(CF3)CHC(CF3)OSiHO]* → cyclo[C(CF3)CHC(CF3)OSiO]* + H*", "face": "Cu(111)", "about": "Part of a network of reactions for the thermal atomic layer deposition of Cu on itself. The slab was cut from the crystal at rev-vdW-DF2's lattice (a = 3.608 Å), and is 6.2 Å thick, with its lowest 50% of atoms held. In rev-vdW-DF2's tests of this slab with Cl, CO and an adatom, a finer k-mesh than the energies' moved an energy of adsorption by up to 0.02 eV (1.4%), a wider cell (where the site was the same) by 0.03 eV (2.2%), and more held layers by 0.04 eV (3.0%), where the percentages are of those energies' mean size.", "method": "Plane-wave PAW DFT in our DFT code. rev-vdW-DF2 made the structures and vibrations, from starts that learned potentials proposed, and r²SCAN+rVV10, optB88-vdW and RPBE are single points on those structures. optB88-vdW is close kin to rev-vdW-DF2, so their agreement shows little, and RPBE has no dispersion, so it binds large fragments too weakly. A star marks what is adsorbed. Each fragment is alone in its cell on a clean face, where a film that grows is crowded and rough. Energies are electronic, with no zero-point energy unless they say so. The slab is Cu100, with its lowest 50 atoms held, in a cell of 1.41 nm² by 25 Å, with a dipole correction. Its k-mesh is 2×2 shifted for structures and 3×3 shifted for energies, which are extrapolated from a Gaussian smearing of 0.2 eV. Each energy had a search for lower electronic states. rev-vdW-DF2's also tested for a magnet, and the other methods have spin only where it found one. Wavenumbers are with the slab held still, so by the reduced mass the stretch of a bond to one of its atoms is too low, by up to about half where that atom is much the lighter. Reactants and products are each at their lowest found, and apart, from runs that aren't among those timed here. Atoms count as bonded within 1.22 times the sum of their covalent radii plus 0.1 Å, and hollows of different stacking aren't told apart.", "search": "The learned potential PET-MAD began 18 scans and 40 guesses with the bonds half made, and refined the lowest, which it also tried at 24 other places. Another learned potential climbed from 32 copies of the lowest tops. DFT tried 4 of the lowest paths, and a lower one may exist. Moves between sites and conformers are taken to be faster than the step. One calculator jumped between all these structures, which is the likely cause of any warning on its trajectory's energy.", "known_errors": ["Against 15 barriers of small molecules on Ru, Rh, Ir and NiAl, derived from measurements (three are those of functionals that match molecular beams, one of them RPBE), the mean absolute error was 0.41 eV (46% of the mean size) in rev-vdW-DF2, 0.50 (55%) in r²SCAN+rVV10, 0.35 (39%) in optB88-vdW and 0.16 (18%) in RPBE. On average rev-vdW-DF2 put the 7 from the gas 0.56 eV (77%) too low, the 5 splittings on the surface 0.29 eV (31%) too low and the 3 recombinations 0.28 eV (22%) too high. In rev-vdW-DF2, 29 differences between them of over 0.2 eV (0.87 on average) were 58% off, and 86% had the right sign. So rev-vdW-DF2 missed our pass mark (0.2 eV and 25%, with differences under 50% off and 85% right in sign). RPBE met it. Trends between faces are barely tested. No measured case had a halogen, a precursor or a large ligand, or was on Mo or a silicide.", "A random 162 steps were searched again on PET-MAD alone, about three times as hard and from another seed. In rev-vdW-DF2 its top was over 0.1 eV lower (about 14% of a typical barrier) in 24, and that much higher in 11. Only 10 of the lower ones were converged saddles that lead to the products, and those were at most 0.5 eV lower.", "As a test of the program alone, VASP made r²SCAN+rVV10 single points on the same structures for 1099 steps of smaller fragments without spin. Its barriers differed from our DFT code's by a mean 0.004 eV (0.6% of their mean size), and by at most 0.03."], "outcome": "The top is a saddle that was converged on DFT's forces, with a negative curvature along its mode. DFT relaxations from its two sides gave the structures before and after it. Those could stop at 0.05 eV/Å, so either may be a shelf and no true minimum.", "top_above_the_reactants_eV": {"rev-vdW-DF2": 0.52, "r²SCAN+rVV10": 0.57, "optB88-vdW": 0.63, "RPBE": -0.19, "range": "0.82 eV, 172% of their mean size (0.11 eV without RPBE)"}, "reaction_energy_eV": {"rev-vdW-DF2": 0.27, "r²SCAN+rVV10": 0.33, "optB88-vdW": 0.38, "RPBE": -0.49, "range": "0.87 eV, 237% of their mean size (0.11 eV without RPBE)", "signs": "differ, but only by RPBE's"}, "rates": {"about": "By transition-state theory, at kT/h over the highest in free energy of the top and the two sides, with no tunnelling, diffusion or count of equivalent paths. Where two fragments meet, a constant is per site, and is to be multiplied by both coverages. The adsorbate's atoms vibrate harmonically on a rigid slab, with imaginary modes and those under 50 cm⁻¹ raised to that, which understates the entropy of what is loosely bound.", "°C": [200, 300, 400], "forward": {"rev-vdW-DF2_zero_point_change_to_the_top_eV": -0.1, "rev-vdW-DF2_prefactor_over_the_top_at_300_°C_per_s": "4.0e+13", "log10_rate_constant_per_s": {"rev-vdW-DF2": [9.0, 9.9, 10.5], "r²SCAN+rVV10": [8.4, 9.4, 10.1], "optB88-vdW": [7.9, 8.9, 9.7], "RPBE": [13.0, 13.1, 13.1], "range": [5.1, 4.2, 3.4], "range_without_RPBE": [1.1, 1.0, 0.8]}}, "backward": {"rev-vdW-DF2_zero_point_change_to_the_top_eV": -0.05, "rev-vdW-DF2_prefactor_over_the_top_at_300_°C_per_s": "8.7e+12", "log10_rate_constant_per_s": {"rev-vdW-DF2": [10.7, 11.2, 11.5], "r²SCAN+rVV10": [10.8, 11.3, 11.6], "optB88-vdW": [10.8, 11.2, 11.5], "RPBE": [6.6, 7.7, 8.5], "range": [4.2, 3.6, 3.1], "range_without_RPBE": [0.1, 0.1, 0.1]}}}, "in_rev-vdW-DF2": {"apart": {"cyclo[C(CF3)CHC(CF3)OSiHO]*": "C to 1 Cu; Si to 3 Cu", "cyclo[C(CF3)CHC(CF3)OSiO]*": "Si to 3 Cu", "H*": "H to 3 Cu"}, "along_the_path": {"before": {"eV_against_the_top_on_the_structures_mesh": -0.2, "parting_Si14–H15_Å": 1.62, "bonded": "Si to 2 Cu; H to 1 Cu"}, "top": {"eV_against_the_top_on_the_structures_mesh": 0.0, "parting_Si14–H15_Å": 2.08, "bonded": "Si to 3 Cu; H to 1 Cu"}, "after": {"eV_against_the_top_on_the_structures_mesh": -0.2, "parting_Si14–H15_Å": 3.12, "bonded": "Si to 3 Cu; H to 3 Cu"}}, "at_the_top": {"bonds_to_the_slab_Å": {"Si14–Cu(s)": [2.25, 2.3, 2.74], "H15–Cu(s)": [1.61]}, "own_bonds_Å": {"F1–C2": 1.36, "C2–F3": 1.35, "C2–F4": 1.35, "C2–C5": 1.5, "C5–C6": 1.39, "C6–C8": 1.39, "C8–C9": 1.5, "C9–F10": 1.35, "C9–F11": 1.36, "C9–F12": 1.35, "C8–O13": 1.35, "O13–Si14": 1.71, "C5–O16": 1.35, "Si14–O16": 1.71}, "bader_charge_e": -0.13, "bader_charges_e": {"F1": -0.62, "C2": 1.75, "F3": -0.61, "F4": -0.62, "C5": 0.58, "C6": 0.03, "C8": 0.58, "C9": 1.75, "F10": -0.63, "F11": -0.63, "F12": -0.61, "O13": -1.32, "Si14": 1.7, "O16": -1.32}, "work_function_eV": {"clean": 5.04, "with_it": 5.09}, "d_band_centre_of_the_bonded_atoms_when_clean_eV": -2.45, "moment_of_the_cell_μB": 0.81, "largest_move_of_a_slab_atom_Å": 0.08, "wavenumbers_cm-1": "508i 17 21 24 30 34 39 63 97 106 130 172 201 222 251 283 288 329 371 377 399 432 460 500 537 541 607 617 649 668 700 724 789 844 882 1030 1036 1049 1068 1112 1121 1202 1274 1278 1409 1426 1478 3150", "structure_Å": "F1 0.00 0.00 3.55; C2 0.89 0.39 4.51; F3 0.52 1.63 4.90; F4 0.74 -0.45 5.56; C5 2.29 0.37 3.98; C6 3.28 -0.49 4.44; H7 3.06 -1.18 5.25; C8 4.56 -0.46 3.91; C9 5.68 -1.34 4.38; F10 5.33 -2.06 5.47; F11 6.06 -2.22 3.41; F12 6.78 -0.62 4.69; O13 4.92 0.34 2.88; Si14 3.74 1.01 1.83; H15 3.22 -0.93 1.28; O16 2.48 1.23 2.96; Cu(s) 2.87 -0.04 -0.02; Cu(s) 5.52 0.04 -0.02; Cu(s) 4.22 2.29 0.05"}}, "notes": ["Whatever has over nine atoms other than H is in a wider cell than the rest. Each energy is taken against its own cell's clean slab.", "In RPBE the top lies below the reactants or the products, so the barrier is only the rise to the higher of those."], "run_times": ["a search for a fragment's poses with the learned potential PET-MAD (116 atoms): 1,639 s on 16 vCPUs (Intel Xeon).", "a search for a step's saddles with the learned potential PET-MAD (116 atoms): 1,369 s on 16 vCPUs (Intel Xeon).", "rev-vdW-DF2 search for a saddle and its ends in our DFT code, with the learned potential PET-MAD choosing the steps, 3 runs (116 atoms): 975 to 3,133 s each on 16 vCPUs (AMD EPYC, Intel Xeon).", "rev-vdW-DF2 relaxation of a slab in our DFT code (100 atoms): 52 s on 16 vCPUs (AMD EPYC).", "rev-vdW-DF2 single point on a slab in our DFT code, with a search for lower electronic states, 3 runs (100 to 116 atoms): 39 to 1,430 s each on 16 vCPUs (AMD EPYC, Intel Xeon).", "r²SCAN+rVV10 single point on a slab in our DFT code, with a search for lower electronic states (100 atoms): 264 s on 16 vCPUs (AMD EPYC).", "optB88-vdW single point on a slab in our DFT code, with a search for lower electronic states (100 atoms): 194 s on 16 vCPUs (Intel Xeon).", "RPBE single point on a slab in our DFT code, with a search for lower electronic states (100 atoms): 118 s on 16 vCPUs (Intel Xeon).", "searches for saddles and their ends with a learned potential, and not DFT (116 atoms): 23 s on one shared H100.", "r²SCAN+rVV10 single point on a slab in our DFT code, with a search for lower electronic states, 2 runs (116 atoms): 743 to 1,392 s each on 32 vCPUs (Intel Xeon).", "optB88-vdW single point on a slab in our DFT code, with a search for lower electronic states, 2 runs (116 atoms): 753 to 1,484 s each on 32 vCPUs (Intel Xeon).", "RPBE single point on a slab in our DFT code, with a search for lower electronic states, 2 runs (116 atoms): 324 to 540 s each on 32 vCPUs (AMD EPYC, Intel Xeon).", "rev-vdW-DF2 force constants of an adsorbate by finite differences in our DFT code, 6 runs (116 atoms): 1,012 to 2,938 s each on 16 vCPUs (AMD EPYC, Intel Xeon).", "rev-vdW-DF2 single point on a slab in our DFT code, with a search for lower electronic states (116 atoms): 512 s on 32 vCPUs (AMD EPYC)."]}